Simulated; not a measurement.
{"formula": "Ca4IrIn", "space_group": "P-1", "property": "relaxed structure and formation energy", "method": {"name": "r²SCAN", "program": "dft", "known_error": "On alloys and other crystals with few anions or none in our tests, it missed measured formation enthalpies by 0.05 eV per atom and volumes by 1.5% on average. Its competing phases and elements may have used any of our builds. Put on one zero, their energies agreed within 0.13 meV per atom in nine of ten, but about one magnetic run in fifty ended in another state."}, "notes": ["A learned potential took the relaxation's first steps, and DFT finished it. No distortion of lower symmetry was looked for, except any that an order of spins or orbitals brings, so the crystal may be unstable against one.", "The values with spin–orbit coupling rest on a further run, with no atom moved. All the others leave it out.", "The hull is built from a list of measured and predicted phases of these elements, in the same method. Most of those were relaxed by a learned potential and then loosely by DFT, which in a few left the potential's cell as it was.", "In our tests the cohesive energies of 22 transition metals missed by 0.4 eV per atom on average, and a compound carries its elements' errors in proportion.", "The states at the Fermi level are averaged over about 0.1 eV.", "A label such as Ca1 counts that element's sites, in the structure's order.", "The formation energy is relative to fcc Ca, fcc Ir and tetragonal In."], "caution": "Some of these results are doubtful; see the notes after them.", "structure": {"cell": {"a": 6.08, "b": 7.997, "c": 8.482, "alpha": 113.41, "beta": 102.84, "gamma": 98.42}, "sites": [["Ca", "2i", 0.0415, 0.2761, 0.4617], ["Ca", "2i", 0.1406, 0.2003, 0.8377], ["Ca", "2i", 0.362, 0.6243, 0.2712], ["Ca", "2i", 0.4236, 0.0737, 0.218], ["Ir", "2i", 0.285, 0.0023, 0.4986], ["In", "2i", 0.2244, 0.6446, 0.8741]], "relaxed_in": "r²SCAN", "before_relaxation": {"source": "a guess, made by putting other elements into another crystal's structure, and relaxing or resizing it with learned potentials", "space_group": "P-1", "cell": {"a": 6.026, "b": 7.87, "c": 8.693, "alpha": 113.51, "beta": 104.44, "gamma": 96.67}, "sites": [["Ca", "2i", 0.0346, 0.2777, 0.4707], ["Ca", "2i", 0.1459, 0.1967, 0.8346], ["Ca", "2i", 0.3607, 0.6224, 0.2661], ["Ca", "2i", 0.4161, 0.083, 0.2218], ["Ir", "2i", 0.291, 0.0013, 0.4993], ["In", "2i", 0.2117, 0.6554, 0.8769]]}}, "values": {"formation_energy_eV_per_atom": -0.436, "energy_above_hull_meV_per_atom": 0, "cohesive_energy_eV_per_atom": 3.41, "band_gap_eV": 0.0, "states_at_fermi_level_per_eV_per_atom": 0.41, "unenhanced_sommerfeld_coefficient_mJ_per_K2_per_mol_of_atoms": 0.97, "density_g_per_cm3": 4.36, "volume_Å3_per_atom": 29.67, "magnetic_order": "none", "formation_energy_with_spin_orbit_eV_per_atom": -0.428, "band_gap_with_spin_orbit_eV": 0.0, "states_at_fermi_level_with_spin_orbit_per_eV_per_atom": 0.4, "dimensions_of_bonding": 3, "is_polar": false, "nearest_neighbours_Å": {"Ir–Ir": 2.62, "Ca–Ir": 2.89, "Ca–In": 3.29}, "neighbours": {"Ca1": "2 Ir at 2.89 and 2.93 Å (73° apart), 2 In at 3.29 and 3.36 Å and 7 Ca at 3.42 to 3.66 Å", "Ca2": "2 Ir at 3.05 and 3.08 Å (69° apart), 3 In (1 at 3.39, 1 at 3.64 and 1 at 3.80 Å) and 8 Ca at 3.42 to 3.88 Å", "Ca3": "2 Ir at 2.99 and 3.04 Å (51° apart), 3 In (1 at 3.36, 1 at 3.54 and 1 at 3.65 Å) and 7 Ca at 3.60 to 3.82 Å", "Ca4": "2 Ir at 2.92 and 2.98 Å (53° apart), 2 In at 3.32 Å and 8 Ca at 3.59 to 3.88 Å", "Ir": "1 Ir at 2.62 Å and 8 Ca at 2.89 to 3.08 Å", "In": "10 Ca at 3.29 to 3.80 Å"}, "lowest_mixture_of_other_formulas": [{"formula": "Ca8In3", "space_group": "P-1", "share_of_atoms": 0.611, "formation_energy_eV_per_atom": -0.423, "structure_is_from": "the Materials Project"}, {"formula": "Ca5Ir2", "space_group": "C2/c", "share_of_atoms": 0.243, "formation_energy_eV_per_atom": -0.347, "structure_is_from": "Alexandria"}, {"formula": "CaIr2", "space_group": "P6_3/mmc", "share_of_atoms": 0.146, "formation_energy_eV_per_atom": -0.545, "structure_is_by_analogy": true}], "energy_above_that_mixture_meV_per_atom": -14}, "notes_on_the_results": {"notes": ["Learned potentials relaxed some other structures of this formula and put them higher, and DFT didn't calculate them, so one may still be lower.", "No moments survive from a start with parallel spins."]}, "run_times": {"relaxation_and_ground_state": ["The learned potential PET-MAD, first guess at the structure, which DFT may not use (12 atoms): 15 s on 4 vCPUs (AMD EPYC).", "r²SCAN single point, 4 runs (12 atoms): from 8 s (96 k-points, light settings) to 25 s (288 k-points) on 16 vCPUs (AMD EPYC), summing to 68 s.", "r²SCAN relaxation (12 atoms, 120 k-points, 6 steps): 24 s on 16 vCPUs (AMD EPYC).", "r²SCAN single point with band energies (12 atoms, 175 k-points, bands at 357 k-points): 29 s on 16 vCPUs (AMD EPYC).", "r²SCAN single point with density of states (12 atoms, 80 k-points, 640-point k-mesh for the density of states): 22 s on 16 vCPUs (AMD EPYC).", "r²SCAN+SOC single point with density of states (12 atoms, 80 k-points, 640-point k-mesh for the density of states): 72 s on 16 vCPUs (AMD EPYC).", "Together these used 58 vCPU-minutes."]}}